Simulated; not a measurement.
{"formula": "HgCdTe2", "space_group": "P-4m2", "property": "point defect", "of": {"defect": "F on Te's site"}, "method": {"name": "r²SCAN+rVV10 supercell at one k-point, searched from several starting structures in PBEsol, corrected for its size, and set against HSE06's band edges", "program": "VASP 6.6.1, with our DFT code for the band edges and the permittivity, and pydefect 0.10.1 for the correction", "known_error": "Twenty donors' levels were 0.15 eV from measured ones on average, but the seven deeper than 0.1 eV were 0.4 off and the worst 1.4; formation energies were 0.5 eV off for Schottky and Frenkel pairs, nearly all in halides, and a like calculation of neutral oxygen vacancies was 0.8 eV off."}, "notes": ["Charges from +1 to −1 were calculated, in a supercell of 48 atoms whose images lie 12.2 Å apart. There, at one mean-value k-point, away from Γ, VASP relaxed ten defect structures with PBEsol, and then, with r²SCAN+rVV10, the best at each charge that the defect held. A relaxation stops, often at its first step in the second functional, once it is predicted to gain under 4 meV more in the first or 8 meV in the second, and that gain is counted. One that runs out of steps may have up to 50 meV left. The size correction (after Kumagai and Oba) uses a static permittivity of 15.3 to 17.5 by axis. Across a direct gap of only 0.34 eV that permittivity may be too large, and so the correction too small.", "F₂ is taken as no richer than at 1000 K and 1 bar, and all else is at 0 K.", "The remaining notes are on the crystal's structure and ground state.", "The ground state's two gaps alone don't show whether spin–orbit coupling has inverted the bands.", "With spin–orbit coupling a gap in r²SCAN+rVV10 is usually too narrow, unless the bands are inverted, so it needn't be nearer the real one than the gap without."], "caution": "Some of these results are doubtful; see the notes after them.", "structure": {"cell": {"a": 4.615, "c": 6.511}, "sites": [["Hg", "1a", 0, 0, 0], ["Cd", "1c", 0.5, 0.5, 0.5], ["Te", "2g", 0, 0.5, 0.2511]], "relaxed_in": "r²SCAN+rVV10", "starting_structure": "an ordered model of a disordered alloy, made by putting other elements into a structure from the Materials Project or the Crystallography Open Database and relaxing it with the learned potential PET-OMat"}, "values": {"host_band_gap_eV": 0.72, "stable_charges": [1, -1], "further_charges_may_be_stable": true, "transition_levels": [{"charges": "+1/-1", "above_valence_band_eV": 0.68, "below_conduction_band_eV": 0.04}], "formation_energy_with_fermi_level_at_valence_band_top_eV": {"+1": 0.67, "-1": 2.03}, "formation_energy_with_fermi_level_in_mid_gap_eV": 1.03, "growth_for_these_energies": {"favours_the_defect": "most", "chemical_potentials_from_elements_at_0_K_eV": {"F": -3.44, "Te": -0.32}, "in_equilibrium_with": ["the phases into which the crystal would decompose, in its place", "elemental Hg", "solid CdF₂ from the Materials Project"]}}, "ground_state": {"method": "r²SCAN+rVV10", "program": "our DFT code", "energy_above_hull_meV_per_atom": 5, "magnetic_order": "none"}, "notes_on_the_results": {"notes": ["Aligned by the mean electrostatic potential, HSE06's valence-band top lies 0.21 eV below r²SCAN+rVV10's, and its conduction-band bottom 0.22 eV above r²SCAN+rVV10's, whose gap is 0.29 eV with the supercell's settings. These values leave out spin–orbit coupling, which narrows the ground state's gap by 0.24 eV. Unless it is said below, a deep level stays put while those edges move, so its depth changes by that edge's shift.", "The level (+1/−1) takes more than one electron at once, but there the charge 0 lies 0.04 eV higher by a hydrogen-like estimate, so near that a negative U isn't shown.", "At a charge of +1, it has 2 Cd at 2.19 Å, where Te had 2 Cd at 2.82 Å and 2 Hg at 2.83 Å, and lies 1.0 Å off the site. At a charge of −1, it has 2 Cd at 2.22 Å and 1 Hg at 2.81 Å, where Te had 2 Cd at 2.82 Å and 2 Hg at 2.83 Å, and lies 1.3 Å off the site, and one Hg atom has moved 1.8 Å towards the defect's site.", "These energies put the crystal 5 meV per atom above its competing phases of other formulas, which is within the functional's error, so it is taken as level with them, which narrows the chemical potentials' range or fixes them.", "The level (+1/−1) lies so near the conduction-band bottom that the charge −1 may not be stable. Only the nearest neighbours are listed, so longer bonds may be left out.", "Another form of this crystal is 1 meV per atom lower, so this one may be unstable to a distortion that this supercell can't hold.", "The remaining notes are on the crystal's structure and ground state.", "In r²SCAN+rVV10, a gap as narrow as this crystal's is often half the real one, or less."]}, "run_times": {"this_property": ["Our DFT code, r²SCAN single point, 2 runs (4 atoms): 6 s (64 k-points) and 9 s (256 k-points) on 4 vCPUs (AMD EPYC).", "Our DFT code, r²SCAN single point with band energies, 4 runs (4 atoms): from 7 s (150 k-points, bands at 3 k-points) to 12 s (150 k-points, bands at 90 k-points) on 4 vCPUs (AMD EPYC), summing to 34 s.", "Our DFT code, HSE06 single point (4 atoms, 108 k-points): 16 s on 16 vCPUs (AMD EPYC).", "Our DFT code, r²SCAN DFPT Γ-point phonons, permittivity and Born charges with their ground state (4 atoms, 256 k-points, 1,372-point k-mesh for the density and further k-points of its own for the field's response): 25 s on 16 vCPUs (AMD EPYC).", "pydefect, finite-size charge corrections, 10 runs: 2 to 3 s each on 4 vCPUs (AMD EPYC), summing to 21 s.", "Its runs, timed or not, include those on the perfect crystal, and any on an element, but not those behind its hull of competing phases."]}}